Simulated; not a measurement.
{"formula": "V5Zn", "space_group": "Cmmm", "property": "Bader charges", "method": {"name": "r²SCAN, with Bader's analysis of the density", "program": "our DFT code", "known_error": "In our tests on over 100 crystals, our DFT code's and VASP's mean charges of an element differed by 0.01 e in the median, and by about 0.3 e at most, in perchlorates, where our DFT code's match a calculation with all the electrons."}, "notes": ["Sites are numbered by element in the order of the structure's list, and are given only where an element's atoms differ by 0.05 e or more.", "A Bader charge is not an oxidation state: in a salt it's usually smaller, and in an alloy it also counts how the atoms share the space.", "Our own script averages the atoms' charges, and gives any maximum of the density on a bond between two like atoms of a non-metal or metalloid to those atoms.", "Electrons between the atoms, as in an electride, count as an atom's unless the density has a maximum there.", "The remaining notes are on the crystal's structure and ground state.", "r²SCAN's large moments on V made several metals' volumes over 5% too large in our tests."], "caution": "The crystal's structure or ground state is in some doubt; see the notes after the results.", "structure": {"cell": {"a": 4.284, "b": 12.432, "c": 3.088}, "sites": [["V", "2a", 0, 0, 0], ["V", "4i", 0, 0.3249, 0], ["V", "4j", 0, 0.1629, 0.5], ["Zn", "2c", 0.5, 0, 0.5]], "relaxed_in": "r²SCAN", "starting_structure": "a calculated one from the Alexandria database"}, "values": {"mean_charges_e": {"V": 0.17, "Zn": -0.84}, "charges_of_unlike_sites_e": {"V1": 0.3, "V2": 0.2, "V3": 0.07}, "mean_basin_volumes_Å3": {"V": 13.2, "Zn": 16.0}}, "ground_state": {"method": "r²SCAN", "program": "our DFT code", "energy_above_hull_meV_per_atom": 10, "magnetic_order": "antiferromagnetic"}, "notes_on_the_results": {"notes": ["The remaining notes are on the crystal's structure and ground state.", "Only some starts reach its moments, and DFT often gives such a metal moments that the real one lacks, so this one's may not be real."]}, "run_times": {"this_property": ["Our DFT code, r²SCAN single point with Bader charges (12 atoms, 540 k-points, spin-polarised): 36 s on 16 vCPUs (AMD EPYC)."]}}